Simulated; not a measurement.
{"formula": "CaIn2Te4", "space_group": "Cccm", "property": "band gap under pressure", "method": {"name": "r²SCAN+rVV10, from cells of slightly less and more volume with the shape and atoms relaxed, at 0 K", "program": "dft", "known_error": "In our tests of r²SCAN on nine mostly stiff crystals without moments, the gap's dE/d ln V was on average 1.0 eV from the measured one and its dE/dP 7 meV per GPa, though a soft crystal's error per GPa can be many times that."}, "notes": ["The slopes leave out spin–orbit coupling, which can change them.", "The remaining notes are on the crystal's structure and ground state.", "Without spin–orbit coupling, a narrow gap in r²SCAN+rVV10 of a compound of Sb, Te, Hg or Tl can be too wide as well as too narrow."], "caution": "Some of these results are doubtful; see the notes after them.", "values": {"gap_slope_with_pressure_meV_per_GPa": -43.0, "gap_slope_with_log_volume_eV": 1.24, "least_direct_gap_slope_with_log_volume_eV": null, "hydrostatic_bulk_modulus_GPa": 28.8}, "structure": {"cell": {"a": 7.168, "b": 11.482, "c": 11.538}, "sites": [["Ca", "4a", 0, 0, 0.25], ["In", "8l", 0.0032, 0.2699, 0], ["Te", "8k", 0.25, 0.25, 0.1885], ["Te", "8l", 0.2207, 0.9365, 0]], "relaxed_in": "r²SCAN+rVV10", "starting_structure": "a calculated one from the Alexandria database"}, "ground_state": {"method": "r²SCAN+rVV10", "program": "dft", "energy_above_hull_meV_per_atom": 33, "band_gap_eV": 1.08, "band_gap_with_spin_orbit_eV": 0.99, "magnetic_order": "none"}, "notes_on_the_results": {"notes": ["With 2% less and more volume (steps of 0.02 in ln V), and the shape and atoms relaxed, the pressure changes by +0.60 and −0.55 GPa, which is a bulk modulus of 28.8 GPa. Each 1% of volume changes a by 0.22%, b by 0.43% and c by 0.36%.", "The r²SCAN+rVV10 gap changes by −24 meV when squeezed and by +25 meV when stretched, so dE/d ln V is 1.24 eV and dE/dP is −43.0 meV per GPa.", "The least direct gap changes by −39 meV when squeezed and by +26 meV when stretched. Those make no single slope. The squeezed side alone gives a dE/d ln V of 1.97 eV and the stretched side 1.29, and neither counts as a result.", "The remaining notes are on the crystal's structure and ground state.", "Learned potentials relaxed some other structures of this formula and put them higher, and DFT didn't calculate them, so one may still be lower."]}, "run_times": {"this_property": ["r²SCAN+rVV10 relaxation in a fixed cell, 6 runs (14 atoms, 96 k-points): from 11 s (1 step) to 24 s (4 steps) on 16 vCPUs, summing to 1.8 min.", "r²SCAN+rVV10 single point with band energies, 3 runs (14 atoms, 24 k-points, bands at 26 k-points): 8 to 9 s each on 16 vCPUs (AMD EPYC), summing to 25 s.", "Together these used 36 vCPU-minutes."]}}